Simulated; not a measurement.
{"formula": "Nb2RhGa", "space_group": "Pmmm", "property": "electric field gradients and quadrupole couplings", "method": {"name": "r²SCAN", "program": "dft", "known_error": "In our tests on 74 crystals, 83 quadrupole couplings of various elements lay typically 10% from the measured ones, and within 25% four times in five, though small ones can be far off."}, "notes": ["The gradients are for atoms at rest. Vzz is the tensor's principal value of largest size. A coupling is the size of eQVzz/h, for the isotope's tabulated quadrupole moment Q (Stone, IAEA, INDC(NDS)-0833, 2021)."], "caution": "Some of these results are doubtful; see the notes after them.", "values": {"sites": {"Nb": {"Vzz_1e21_V_per_m2": -3.26, "asymmetry": 0.16, "isotope": "93Nb", "quadrupole_coupling_size_MHz": 25.2, "highest_NQR_line_MHz": 4.19}, "Rh": {"Vzz_1e21_V_per_m2": -3.38, "asymmetry": 0.64}, "Ga": {"Vzz_1e21_V_per_m2": 6.83, "asymmetry": 0.82, "Vzz_axis": "along a (towards a neighbouring Ga)", "isotope": "69Ga", "quadrupole_coupling_size_MHz": 28.3, "highest_NQR_line_MHz": 15.6}}}, "structure": {"cell": {"a": 2.845, "b": 4.079, "c": 5.464}, "sites": [["Nb", "2q", 0, 0, 0.2464], ["Rh", "1f", 0.5, 0.5, 0], ["Ga", "1h", 0.5, 0.5, 0.5]], "relaxed_in": "r²SCAN", "starting_structure": "a calculated one from the Alexandria database"}, "ground_state": {"method": "r²SCAN", "program": "dft", "energy_above_hull_meV_per_atom": 76, "magnetic_order": "none"}, "notes_on_the_results": {"notes": ["By Löwdin's projections, Ga's p orbital along the axis of Vzz holds 0.70 electrons, and the two across it 0.87 each on average. These counts move charge from anions to cations, so they compare only between sites with like neighbours, and to about 0.03 electron. In our tests an imbalance of under 0.2 electron followed the gradient poorly.", "At Nb and Rh, a coarser mesh of k-points may change the gradient by up to a quarter, or by 0.04 × 10²¹ V/m² where it is small.", "Where the asymmetry is near 1, Vzz's sign and axis say little."]}, "run_times": {"this_property": ["r²SCAN single point with electric field gradients, 2 runs (4 atoms): 11 s (6,160 k-points) and 19 s (15,600 k-points) on 16 vCPUs (AMD EPYC).", "r²SCAN single point (4 atoms, 3,240 k-points): 30 s on 4 vCPUs (AMD EPYC).", "Together these used 10 vCPU-minutes."]}}